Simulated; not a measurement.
{"material": "amorphous SiO₂/largely crystalline HfO₂ with an oxide layer of 50% Hg and 50% La", "family": "dipole layers between amorphous silica and largely crystalline hafnia", "design": {"dopant": "La", "codopant": "Hg", "share": 50}, "added_cations_1e14_per_cm2": {"Hg": 3.63, "La": 3.63}, "method": "Learned potentials made this structure. NEP89 quenched the two films, and PET-MAD relaxed them, and then, with every mass set to 25 u, melted the middle of the stack at 5000 K, held it at 3200 K for 4.5 ps, cooled it to 1400 K in 9 ps and then to 100 K, and relaxed it. r²SCAN at 500 eV (PAW, Γ point, dipole correction) then relaxed it for up to 12 steps, towards 0.12 eV/Å. Atoms tagged 0 stayed where the potentials put them, and those tagged 2 moved as one body. The undoped stacks' and crystalline oxides' values were calculated beforehand in the DFT code, with the same PAW files. A threshold shift is the vacuum step of a blank, which is the same stack with a layer of HfO₂, less this stack's.", "check_against_measurements": "This method missed its check: for six elements, differences between mean shifts were 0.32 V off, where 0.25 was allowed and predicting no change gives 0.44. That supports a large change's direction, and not its size. The other quantities are unchecked. No measured shift was compared for Hg.", "limits": "There is no silicon channel, gate metal or fixed charge, and the layer was put at the interface by hand. The potentials have no explicit long-range electrostatics. PET-MAD's energies favour large dipoles more than r²SCAN's do, so it probably exaggerates differences between layers. The slab's free faces can set its gap. The melt's height is fixed by an assumed volume for each oxide, which the added thickness mostly repeats.", "note": "This is one small glass. Its step scatters from glass to glass by 0.6 to 1.2 V, depending on the layer, so only the mean of many is a prediction. A state's shares are as the DFT code divides it among the atoms, and another division would give other shares.", "zero_of_the_shifts": "The blank only adds HfO₂ to HfO₂, which should shift nothing, yet its vacuum step lies 0.26 ± 0.05 V from that of the stack with no layer, for an unknown cause. So the zero of these shifts is unsure by about that much, and those from the blank were mostly more negative than the measured ones.", "r2SCAN": {"vacuum_step_hafnia_less_silica_eV": -0.595, "slab_gap_eV": 1.944, "highest_filled_state_shares": {"O": 0.79, "Si": 0.0, "Hf": 0.02, "La": 0.02, "Hg": 0.16}, "lowest_empty_state_shares": {"O": 0.49, "Si": 0.03, "Hf": 0.0, "La": 0.02, "Hg": 0.45}, "threshold_shift_V": -0.153, "largest_force_left_eV_per_angstrom": 0.378, "dopants": {"Hg": {"effective_coordination_number": 2.68, "oxygen_bond_angstrom": 2.134, "share_of_its_oxygens_on_Si": 0.3, "share_of_its_oxygens_on_Hf": 0.5}, "La": {"effective_coordination_number": 5.3, "oxygen_bond_angstrom": 2.441, "share_of_its_oxygens_on_Si": 0.12, "share_of_its_oxygens_on_Hf": 0.69}}, "Si_O_Si_bridges": 45, "oxygens_on_one_Si": 6, "O_O_bonds": 0}, "structure_from_the_learned_potentials": {"cell_angstrom": [10.5, 10.5, 29.0], "elements": "O Si Si O Si Si O O O O O O O O Si Si O Si O O Si O Si O O O O O O O O O Si Si Si Si O Si O O O O O O O O O Si Si Si O O Si O Si Si Si O O Si O Si O O O O O O O O Si O O O O Hf O Hf Hf O O Hf O O Hf O O O O O O O O O Hf O O O O Hf Hf O Hf Hf Hf O O Hf O Hf O O Hf Hf Hf O Hf O Hf Hf O Hf O O O O O O O O O O O O Hf O O Hf O O Hf Hf O O O La La O La Hg Hg Hg O O La O Hg O O O O O", "tags": "001111010100100111101010100001111000001110011111100001000101111000001001212112212111211222221112121212211222212222211212111111122121111222211212111111111111111111", "positions_angstrom": [[3.792, 8.636, 7.632], [7.759, 6.128, 5.899], [9.666, 1.24, 9.44], [6.152, 9.673, 12.226], [0.068, 8.771, 8.951], [2.197, 9.583, 11.117], [2.529, 9.743, 5.703], [4.042, 5.07, 9.819], [0.84, 8.974, 7.506], [9.714, 7.357, 9.014], [9.82, 1.981, 8.035], [0.315, 0.647, 6.015], [1.244, 8.705, 10.101], [5.934, 2.507, 5.609], [5.158, 8.145, 8.373], [7.062, 0.481, 11.764], [7.206, 4.059, 11.699], [3.132, 1.296, 9.053], [6.557, 1.746, 12.659], [5.305, 6.587, 7.991], [10.357, 0.725, 12.087], [7.894, 6.068, 7.51], [5.973, 3.295, 12.557], [7.062, 10.428, 5.563], [6.387, 3.166, 9.46], [6.581, 5.103, 5.451], [7.075, 1.338, 7.761], [5.059, 8.904, 5.326], [7.426, 7.683, 5.49], [5.238, 8.396, 9.968], [3.472, 8.789, 11.837], [6.521, 0.652, 10.225], [7.74, 3.629, 10.218], [0.003, 4.905, 6.038], [1.467, 10.311, 6.788], [2.9, 5.617, 5.832], [6.392, 8.9, 7.631], [5.436, 4.038, 5.916], [4.593, 3.251, 11.672], [5.604, 7.186, 12.414], [8.604, 2.259, 10.193], [0.161, 3.307, 5.885], [8.515, 2.015, 5.712], [9.106, 6.174, 17.824], [1.093, 10.11, 12.248], [0.293, 1.305, 10.607], [2.854, 2.752, 9.707], [10.266, 1.799, 14.839], [6.099, 1.626, 8.988], [7.073, 1.446, 6.142], [10.377, 5.223, 7.637], [4.625, 1.343, 8.34], [3.629, 8.592, 5.996], [8.631, 4.903, 9.699], [6.535, 8.962, 5.992], [9.963, 1.967, 6.415], [4.356, 5.309, 8.256], [0.021, 1.91, 13.185], [9.2, 5.596, 5.317], [3.391, 3.89, 10.762], [2.991, 0.217, 10.259], [5.11, 8.51, 11.597], [9.58, 10.099, 9.16], [1.372, 5.433, 5.364], [4.016, 4.548, 5.245], [2.956, 5.472, 7.458], [5.168, 4.098, 7.532], [2.117, 0.875, 7.862], [9.392, 5.874, 13.478], [3.246, 7.139, 5.424], [9.157, 5.873, 8.49], [8.719, 0.23, 11.992], [4.276, 7.319, 23.755], [4.698, 7.304, 16.278], [0.778, 10.133, 23.71], [6.009, 10.467, 19.541], [4.287, 9.013, 20.032], [0.778, 3.513, 22.22], [4.278, 8.765, 22.233], [4.292, 1.127, 19.888], [6.03, 4.928, 21.738], [2.335, 4.953, 19.63], [7.944, 8.072, 16.307], [0.379, 7.893, 16.457], [4.277, 3.512, 22.222], [0.757, 1.059, 19.824], [2.547, 9.066, 18.071], [6.03, 10.178, 21.748], [0.777, 4.878, 23.695], [7.775, 10.132, 23.709], [7.78, 4.88, 23.695], [2.528, 4.927, 21.739], [7.829, 3.675, 20.036], [5.902, 3.848, 17.91], [2.594, 10.446, 19.634], [7.775, 2.075, 23.751], [7.854, 6.189, 19.936], [7.775, 7.319, 23.754], [4.067, 2.772, 16.156], [6.027, 6.175, 23.325], [7.678, 7.615, 18.491], [4.276, 2.073, 23.753], [0.778, 8.766, 22.235], [0.829, 2.337, 18.209], [9.511, 10.425, 19.652], [2.528, 2.398, 21.938], [9.528, 7.652, 21.943], [7.778, 8.766, 22.234], [9.526, 10.178, 21.753], [4.294, 7.847, 18.165], [6.027, 7.652, 21.942], [2.527, 10.179, 21.751], [9.527, 6.173, 23.325], [9.526, 0.931, 23.334], [2.527, 6.174, 23.325], [0.869, 9.022, 20.091], [9.454, 4.952, 19.507], [0.778, 2.075, 23.75], [0.953, 7.811, 18.427], [6.027, 0.927, 23.332], [2.563, 1.221, 18.007], [4.268, 2.492, 18.152], [9.815, 3.699, 17.857], [9.904, 0.772, 17.685], [9.493, 8.82, 18.378], [3.626, 9.622, 15.05], [7.687, 8.977, 20.098], [9.526, 2.4, 21.939], [4.282, 10.131, 23.707], [7.741, 0.19, 16.046], [4.278, 4.878, 23.695], [2.777, 6.53, 18.447], [9.098, 2.801, 15.288], [0.74, 3.675, 20.053], [9.382, 9.563, 16.395], [9.528, 4.927, 21.738], [6.026, 2.399, 21.939], [7.776, 3.514, 22.221], [2.528, 7.653, 21.943], [7.811, 0.956, 19.439], [6.204, 4.855, 19.64], [2.527, 0.929, 23.333], [5.684, 1.087, 17.784], [0.778, 7.319, 23.754], [2.39, 3.772, 18.041], [6.004, 9.33, 15.613], [4.17, 4.812, 15.496], [2.253, 4.45, 11.741], [10.135, 5.523, 15.88], [0.514, 5.13, 12.45], [2.531, 7.829, 15.002], [7.504, 6.448, 12.785], [5.746, 6.584, 18.753], [1.91, 5.824, 15.05], [7.759, 2.216, 17.266], [10.246, 0.158, 14.959], [2.541, 0.792, 15.471], [6.054, 9.036, 18.019], [5.742, 4.104, 13.906], [0.62, 6.197, 19.626], [1.068, 2.281, 15.777], [4.251, 4.008, 19.997]]}, "structure_after_r2SCAN": {"cell_angstrom": [10.5, 10.5, 29.0], "elements": "O Si Si O Si Si O O O O O O O O Si Si O Si O O Si O Si O O O O O O O O O Si Si Si Si O Si O O O O O O O O O Si Si Si O O Si O Si Si Si O O Si O Si O O O O O O O O Si O O O O Hf O Hf Hf O O Hf O O Hf O O O O O O O O O Hf O O O O Hf Hf O Hf Hf Hf O O Hf O Hf O O Hf Hf Hf O Hf O Hf Hf O Hf O O O O O O O O O O O O Hf O O Hf O O Hf Hf O O O La La O La Hg Hg Hg O O La O Hg O O O O O", "tags": "001111010100100111101010100001111000001110011111100001000101111000001001212112212111211222221112121212211222212222211212111111122121111222211212111111111111111111", "positions_angstrom": [[3.792, 8.636, 7.632], [7.759, 6.128, 5.899], [9.611, 1.176, 9.396], [6.039, 9.641, 12.193], [0.018, 8.767, 8.913], [2.151, 9.563, 11.064], [2.529, 9.743, 5.703], [4.067, 5.055, 9.816], [0.84, 8.974, 7.506], [9.69, 7.348, 9.005], [9.82, 1.981, 8.035], [0.315, 0.647, 6.015], [1.185, 8.707, 10.056], [5.934, 2.507, 5.609], [5.158, 8.145, 8.373], [7.012, 0.401, 11.717], [7.198, 4.002, 11.683], [3.13, 1.29, 9.048], [6.553, 1.672, 12.608], [5.305, 6.587, 7.991], [10.277, 0.567, 11.999], [7.894, 6.068, 7.51], [5.97, 3.208, 12.508], [7.062, 10.428, 5.563], [6.41, 3.153, 9.434], [6.581, 5.103, 5.451], [7.075, 1.338, 7.761], [5.059, 8.904, 5.326], [7.426, 7.683, 5.49], [5.265, 8.357, 9.955], [3.404, 8.708, 11.718], [6.481, 0.606, 10.184], [7.758, 3.599, 10.21], [0.003, 4.905, 6.038], [1.467, 10.311, 6.788], [2.9, 5.617, 5.832], [6.392, 8.9, 7.631], [5.436, 4.038, 5.916], [4.62, 3.134, 11.571], [5.5, 7.195, 12.451], [8.616, 2.226, 10.189], [0.161, 3.307, 5.885], [8.515, 2.015, 5.712], [9.005, 5.897, 17.348], [1.064, 10.028, 12.224], [0.269, 1.107, 10.514], [2.828, 2.756, 9.662], [9.876, 1.57, 14.503], [6.093, 1.62, 8.983], [7.073, 1.446, 6.142], [10.377, 5.223, 7.637], [4.625, 1.343, 8.34], [3.629, 8.592, 5.996], [8.632, 4.884, 9.682], [6.535, 8.962, 5.992], [9.963, 1.967, 6.415], [4.356, 5.309, 8.256], [-0.124, 1.873, 12.947], [9.2, 5.596, 5.317], [3.422, 3.849, 10.727], [2.98, 0.21, 10.252], [5.029, 8.472, 11.553], [9.473, 10.051, 9.04], [1.372, 5.433, 5.364], [4.016, 4.548, 5.245], [2.956, 5.472, 7.458], [5.168, 4.098, 7.532], [2.117, 0.875, 7.862], [9.253, 5.704, 13.174], [3.246, 7.139, 5.424], [9.157, 5.873, 8.49], [8.646, 0.07, 11.834], [3.763, 6.799, 23.188], [4.148, 6.86, 15.736], [0.265, 9.613, 23.143], [5.484, 9.969, 18.995], [3.773, 8.51, 19.475], [0.265, 2.993, 21.653], [3.765, 8.245, 21.666], [3.767, 0.623, 19.362], [5.517, 4.408, 21.171], [1.846, 4.501, 19.091], [7.462, 7.622, 15.752], [-0.072, 7.691, 15.85], [3.764, 2.992, 21.655], [0.242, 0.558, 19.288], [1.991, 8.56, 17.543], [5.517, 9.658, 21.181], [0.264, 4.358, 23.128], [7.262, 9.612, 23.142], [7.267, 4.36, 23.128], [2.015, 4.407, 21.172], [7.321, 3.215, 19.48], [5.364, 3.397, 17.346], [2.051, 9.928, 19.077], [7.262, 1.555, 23.184], [7.365, 5.698, 19.221], [7.262, 6.799, 23.187], [3.565, 2.33, 15.64], [5.514, 5.655, 22.758], [7.186, 7.202, 17.878], [3.762, 1.553, 23.186], [0.265, 8.246, 21.668], [0.331, 1.891, 17.695], [8.996, 9.973, 19.108], [2.015, 1.878, 21.371], [9.015, 7.132, 21.376], [7.264, 8.246, 21.667], [9.013, 9.658, 21.186], [3.747, 7.383, 17.629], [5.514, 7.132, 21.375], [2.014, 9.659, 21.184], [9.014, 5.653, 22.758], [9.013, 0.411, 22.767], [2.014, 5.654, 22.758], [0.304, 8.51, 19.518], [9.008, 4.511, 18.995], [0.264, 1.555, 23.183], [0.33, 7.29, 17.868], [5.514, 0.407, 22.765], [2.057, 0.752, 17.497], [3.751, 2.016, 17.699], [9.265, 3.259, 17.385], [9.371, 0.368, 17.131], [8.939, 8.441, 17.78], [3.134, 9.229, 14.541], [7.164, 8.467, 19.521], [9.013, 1.88, 21.372], [3.768, 9.611, 23.14], [7.237, -0.234, 15.444], [3.765, 4.358, 23.128], [2.24, 6.03, 17.833], [8.641, 2.548, 14.831], [0.26, 3.188, 19.502], [8.926, 9.196, 15.81], [9.015, 4.407, 21.171], [5.512, 1.879, 21.372], [7.263, 2.994, 21.654], [2.015, 7.133, 21.376], [7.278, 0.469, 18.908], [5.701, 4.39, 19.075], [2.014, 0.409, 22.766], [5.162, 0.632, 17.271], [0.264, 6.799, 23.187], [1.907, 3.312, 17.519], [5.508, 8.838, 15.017], [3.7, 4.498, 15.134], [2.342, 4.419, 11.762], [9.741, 4.81, 15.418], [0.499, 5.062, 12.274], [1.925, 7.508, 14.575], [7.395, 6.407, 12.694], [5.2, 6.116, 18.204], [1.431, 5.381, 14.626], [7.211, 1.754, 16.759], [9.791, -0.062, 14.416], [2.388, 0.605, 15.01], [5.53, 8.563, 17.449], [5.649, 3.994, 13.844], [0.182, 5.731, 19.231], [0.576, 2.021, 15.515], [3.757, 3.488, 19.446]]}, "run_times": ["melt and quench of 2 cells with the learned potential PET-MAD, 64 runs (162 atoms): 2,483 to 5,645 s each on 4 vCPUs (AMD EPYC, Intel Xeon).", "r²SCAN relaxation, 117 runs (162 atoms): 129 to 1,489 s each on 16 vCPUs (AMD EPYC, Intel Xeon).", "HSE06 single point, 3 runs (162 atoms): 426 to 849 s each on 16 vCPUs (AMD EPYC, Intel Xeon)."]}